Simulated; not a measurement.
{"fragment": "CH3C(C)C(C)CH", "formula": "C6H4", "face": "Ru(10-11)", "about": "Part of a network of reactions for the thermal atomic layer deposition of Ru on itself. The slab was cut from the crystal at rev-vdW-DF2's lattice (a = 2.711, c = 4.276 Å), and is 6.5 Å thick, with its lowest 50% of atoms held. In rev-vdW-DF2 its surface energy is 10% above that of the lowest face that was tried, (0001). In rev-vdW-DF2's tests of this slab with Cl, CO and an adatom, a finer k-mesh than the energies' moved an energy of adsorption by up to 0.02 eV (1.0%), a wider cell (where the site was the same) by 0.008 eV (0.4%), and more held layers by 0.09 eV (4.8%), where the percentages are of those energies' mean size.", "method": "Plane-wave PAW DFT. rev-vdW-DF2 made the structures and vibrations, from starts that learned potentials proposed, and r²SCAN+rVV10, optB88-vdW and RPBE are single points on those structures. optB88-vdW is close kin to rev-vdW-DF2, so their agreement shows little, and RPBE has no dispersion, so it binds large fragments too weakly. A star marks what is adsorbed. Each fragment is alone in its cell on a clean face, where a film that grows is crowded and rough. Energies are electronic, with no zero-point energy unless they say so. The slab is Ru56, with its lowest 28 atoms held, in a cell of 0.93 nm² by 22.5 Å, with a dipole correction. Its k-mesh is 2×2 shifted for structures and 3×3 for energies, which are extrapolated from a Gaussian smearing of 0.2 eV. Each energy had a search for lower electronic states. rev-vdW-DF2's also tested for a magnet, and the other methods have spin only where it found one. Free molecules and solids were relaxed in rev-vdW-DF2 too, in cells and meshes of their own, and each method has one cutoff for them and the slab. Atoms count as bonded within 1.22 times the sum of their covalent radii plus 0.1 Å, and hollows of different stacking aren't told apart. Wavenumbers are with the slab held still, so by the reduced mass the stretch of a bond to one of its atoms is too low, by up to about half where that atom is much the lighter.", "search": "The learned potential PET-MAD relaxed 112 starts, which were made by docking it at random sites. It then tried 96 changes to the lowest. Another learned potential relaxed 144 more starts. DFT relaxed 3 of the proposed structures.", "known_errors": ["Against 9 binding energies of H, O and small molecules on Ru, Rh and Ir, derived from measurements, the mean absolute error was 0.33 eV (29% of the mean size) in rev-vdW-DF2, 0.49 (43%) in r²SCAN+rVV10, 0.33 (29%) in optB88-vdW and 0.29 (25%) in RPBE. In rev-vdW-DF2, all of them were too strong. RPBE's error is mostly that of NH₃ and two alkanes, which it binds too weakly or not at all. In rev-vdW-DF2, 7 differences between them of over 0.2 eV (0.61 on average) were 25% off, and 100% had the right sign. So rev-vdW-DF2 missed our pass mark (0.2 eV and 25%, with differences under 50% off and 85% right in sign). Trends between faces are barely tested. No measured case had a halogen, a precursor or a large ligand, or was on Mo or a compound.", "A random 75 early fragments were searched again, about three times as hard and from another seed. In rev-vdW-DF2 that found a state over 0.1 eV lower (3% of a mean formation energy) in 6 of them, by at most 0.8 eV. The larger ones among them had had about 50 to 65 starts on PET-MAD, where later ones have 112."], "first_starts_that_became_something_else_on_PET-MAD": {"cyclo[C(CH)C(CH3)CC]*": 1, "CH3C(C)CCHC*": 1, "cyclo[C(C)C(CH3)CCH]*": 1, "CH3C(C)CCCH*": 1, "others": 3}, "formation_energy_eV": {"reaction": "6 CH4(g) → CH3C(C)C(C)CH* + 10 H2(g)", "rev-vdW-DF2": 5.01, "r²SCAN+rVV10": 5.62, "optB88-vdW": 5.32, "RPBE": 7.22, "range": "2.21 eV, 38% of their mean size (0.61 eV without RPBE)", "signs": "agree"}, "in_rev-vdW-DF2": {"bonded": "C to 4 Ru (×2); C to 1 Ru (×2); C to 2 Ru", "bonds_to_the_slab_Å": {"C1–Ru(s)": [2.01, 2.07, 2.23, 2.37], "C2–Ru(s)": [2.18], "C3–Ru(s)": [2.08, 2.16], "C5–Ru(s)": [2.21], "C6–Ru(s)": [2.1, 2.15, 2.17, 2.29]}, "own_bonds_Å": {"C1–C2": 1.45, "C2–C3": 1.5, "C2–C5": 1.48, "C5–C6": 1.46, "C5–C7": 1.5}, "bader_charge_e": -1.38, "bader_charges_e": {"C1": -0.53, "C2": -0.06, "C3": -0.34, "C5": -0.06, "C6": -0.55, "C7": 0.02}, "work_function_eV": {"clean": 5.2, "with_it": 4.64}, "d_band_centre_of_the_bonded_atoms_when_clean_eV": -1.38, "largest_move_of_a_slab_atom_Å": 0.11, "wavenumbers_cm-1": "125 156 182 248 288 313 351 372 433 490 518 558 580 614 630 745 918 990 1022 1046 1171 1190 1261 1345 1411 1421 2910 2959 2984 3015", "poses_and_their_eV_above_it_on_the_structures_mesh": [["C to 4 Ru (×2); C to 1 Ru (×2); C to 2 Ru", 0.0], ["C to 4 Ru (×2); C to 1 Ru (×2); C to 2 Ru", 0.2], ["C to 4 Ru; C to 2 Ru (×2); C to 1 Ru; C to 3 Ru", 0.32]], "structure_Å": "C1 0.00 0.00 0.88; C2 1.10 0.53 1.66; C3 2.27 -0.40 1.58; H4 2.59 -0.99 2.46; C5 1.09 1.99 1.86; C6 0.14 2.70 0.99; C7 2.02 2.63 2.85; H8 1.62 2.47 3.87; H9 3.02 2.17 2.81; H10 2.10 3.71 2.68; Ru(s) 1.44 -1.30 -0.20; Ru(s) 1.43 1.49 -0.27; Ru(s) -1.26 -1.33 0.05; Ru(s) -1.24 1.43 0.05; Ru(s) 3.65 0.08 0.10; Ru(s) 1.40 4.15 -0.26; Ru(s) -1.21 4.11 0.10"}, "run_times": ["a search for a fragment's poses with the learned potential PET-MAD (66 atoms): 452 s on 16 vCPUs (Intel Xeon).", "relaxations with a learned potential, and not DFT (66 atoms): 15 s on one shared H100.", "rev-vdW-DF2 relaxation of a slab, 4 runs (56 to 66 atoms): 27 to 132 s each on 16 vCPUs (AMD EPYC, Intel Xeon).", "rev-vdW-DF2 single point on a slab, with a search for lower electronic states, 3 runs (56 to 66 atoms): 19 to 532 s each on 16 vCPUs (AMD EPYC).", "r²SCAN+rVV10 single point on a slab, with a search for lower electronic states, 2 runs (56 to 66 atoms): 134 to 200 s each on 16 vCPUs (AMD EPYC, Intel Xeon).", "optB88-vdW single point on a slab, with a search for lower electronic states, 2 runs (56 to 66 atoms): 44 to 45 s each on 16 vCPUs (AMD EPYC, Intel Xeon).", "RPBE single point on a slab, with a search for lower electronic states, 2 runs (56 to 66 atoms): 41 to 65 s each on 16 vCPUs (Intel Xeon).", "rev-vdW-DF2 force constants of an adsorbate by finite differences in the DFT code, 2 runs (66 atoms): 341 to 814 s each on 16 vCPUs (AMD EPYC, Intel Xeon)."]}